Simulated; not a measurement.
{"material": "amorphous Y₀.₆Al₀.₄O₁.₅ on InGaAs₂", "family": "amorphous insulators on silicon, germanium and other cubic channels", "design": {"channel": "InGaAs2", "host": "Y", "guest": "Al", "share": 0.4, "nitrogen": 0}, "what": "one periodic stack of amorphous Y₀.₆Al₀.₄O₁.₅ and InGaAs₂(001), with two interfaces", "formula": "Al24Ga24In24Y36As40O102", "method": "A stack is periodic, with two abrupt interfaces on InGaAs₂(001), and has no native oxide, interlayer, hydrogen or fixed charge. Both of the channel's faces end in Ga and In. The insulator has just enough extra anions to take the electrons of the faces' cut bonds. The channel is an unstrained, ordered cell of eight atoms, and not a random alloy. The insulator was melted and quenched between the faces by the learned potential PET-MAD, with every mass set to 25 u, under restraints that keep the channel whole, its back bonds free of anions, the anions apart and the film unpolarised. Then r²SCAN relaxed it for up to about eight steps at one k-point, with the channel's inner planes held, and lined up the two sides by the potentials at their atoms. The insulator's edges are medians over 6 cells of the glass alone, which PET-MAD quenched and r²SCAN relaxed. They are from PBE0 with 1/ε∞ of exact exchange, in one snapshot of PET-MAD's zero-point and 300 K vibrations. The channel's edges are HSE06's at r²SCAN's lattice, with the valence edge raised as spin–orbit coupling raises r²SCAN's. The code is our DFT code, but for the channel's lattice and spin–orbit shift and the glass's ε∞, which are VASP's.", "check_against_measurements": {"summary": "This method failed its check, against internal photoemission from one group on 12 channels and photoemission from seven groups on silicon. Between channels, a change in the insulator's conduction edge over the channel's valence edge was 0.68 eV off (root mean square), where 0.5 was allowed and predicting no change gives 0.70. A change of insulator was 0.69 eV off for electrons, against 0.64, and 0.87 for holes, against 0.92. Without silica, both were about twice as far off as predicting no change. Against internal photoemission, the conduction edges of insulators other than silica lay 0.5 eV too low on silicon, on average, and 0.5 eV too high on germanium. Barriers for holes were 0.7 eV too high on average, and Al₂O₃'s and HfO₂'s on silicon 0.9 to 2.3 eV too high. Nine of the alloy channels weren't compared, SiGe among them. The channel's gap, which the barrier for electrons subtracts, is unchecked, as are the density, the permittivity and the bonds.", "properties": {}}, "caveats": ["The potential feels no long-range field, and it sets where the ions near the interface end up, and so the interface's dipole. Melting eight pairs again in r²SCAN moved their mean barriers by up to 0.7 eV, and the standard errors leave that out.", "A stack has a gap if r²SCAN gives it over 0.3 eV at its one k-point. The others are averaged in, and the mean is unsound if they are the majority.", "By our own rule, a cell is partly crystallised if its cations' strongest Bragg peak is over half a perfect crystal's. Glassy ones have 0.15 to 0.4 of it, and some lie between.", "The hybrid's gaps of these glasses can miss those of real films by about 2 eV either way. Silica's is 9.9 eV against a measured 8.9 (Afanas'ev and Stesmans, 2000)."], "this_stack": {"electron_barrier_ev": 1.99, "hole_barrier_ev": 3.695, "r2scan_gap_at_one_k_point_ev": 1.365}, "mean_of_all_stacks": {"electron_barrier_ev": 2.941, "hole_barrier_ev": 2.744, "percent_with_a_gap": 100.0}, "partly_crystallised": false, "strongest_bragg_peak_of_the_cations": 0.256, "mean_atom_of_the_channel_faces": {"bonds_to_insulator_anions": 2.375, "bonds_to_insulator_cations": 0.125, "bonds_along_the_face": 0.0, "share_with_under_four_bonds": 0.0}, "largest_force_left_ev_angstrom": 0.23, "quench_ps": 13.8, "structure_from_learned_potential": {"lattice_angstrom": [[11.782, 0.0, 0.0], [0.0, 11.782, 0.0], [0.0, 0.0, 33.23]], "sites_fractional": [["Ga", 0.9829, 0.9617, 0.4325], ["In", 0.3045, 0.3046, 0.4433], ["Ga", 0.9841, 0.5047, 0.4463], ["In", 0.2799, 0.7888, 0.4572], ["Ga", 0.5088, 0.0157, 0.4421], ["In", 0.7755, 0.2534, 0.453], ["Ga", 0.5342, 0.5109, 0.4357], ["In", 0.7322, 0.7521, 0.4484], ["As", 0.1231, 0.3871, 0.4058], ["As", 0.3876, 0.137, 0.3993], ["As", 0.1299, 0.8574, 0.3973], ["As", 0.3928, 0.6409, 0.4047], ["As", 0.6359, 0.3627, 0.3979], ["As", 0.8899, 0.1262, 0.3994], ["As", 0.6147, 0.8789, 0.3983], ["As", 0.881, 0.6356, 0.4005], ["Ga", 0.0054, 0.2532, 0.3561], ["In", 0.2512, 0.003, 0.3554], ["Ga", 0.0022, 0.7451, 0.354], ["In", 0.2565, 0.5121, 0.3577], ["Ga", 0.5075, 0.2527, 0.3539], ["In", 0.7522, 0.0031, 0.3548], ["Ga", 0.5007, 0.7542, 0.3549], ["In", 0.7563, 0.5039, 0.3551], ["As", 0.1151, 0.125, 0.3102], ["As", 0.385, 0.375, 0.3102], ["As", 0.1151, 0.625, 0.3102], ["As", 0.385, 0.875, 0.3102], ["As", 0.6151, 0.125, 0.3102], ["As", 0.885, 0.375, 0.3102], ["As", 0.6151, 0.625, 0.3102], ["As", 0.885, 0.875, 0.3102], ["Ga", 0.0, 0.0, 0.2659], ["In", 0.25, 0.25, 0.2659], ["Ga", 0.0, 0.5, 0.2659], ["In", 0.25, 0.75, 0.2659], ["Ga", 0.5, 0.0, 0.2659], ["In", 0.75, 0.25, 0.2659], ["Ga", 0.5, 0.5, 0.2659], ["In", 0.75, 0.75, 0.2659], ["As", 0.1151, 0.375, 0.2216], ["As", 0.385, 0.125, 0.2216], ["As", 0.1151, 0.875, 0.2216], ["As", 0.385, 0.625, 0.2216], ["As", 0.6151, 0.375, 0.2216], ["As", 0.885, 0.125, 0.2216], ["As", 0.6151, 0.875, 0.2216], ["As", 0.885, 0.625, 0.2216], ["Ga", 0.0, 0.25, 0.1773], ["In", 0.25, 0.0, 0.1773], ["Ga", 0.0, 0.75, 0.1773], ["In", 0.25, 0.5, 0.1773], ["Ga", 0.5, 0.25, 0.1773], ["In", 0.75, 0.0, 0.1773], ["Ga", 0.5, 0.75, 0.1773], ["In", 0.75, 0.5, 0.1773], ["As", 0.1151, 0.125, 0.133], ["As", 0.385, 0.375, 0.133], ["As", 0.1151, 0.625, 0.133], ["As", 0.385, 0.875, 0.133], ["As", 0.6151, 0.125, 0.133], ["As", 0.885, 0.375, 0.133], ["As", 0.6151, 0.625, 0.133], ["As", 0.885, 0.875, 0.133], ["Ga", 0.9981, 0.9985, 0.0884], ["In", 0.2509, 0.2503, 0.0879], ["Ga", 0.9985, 0.4986, 0.0889], ["In", 0.2491, 0.7534, 0.0868], ["Ga", 0.4946, 0.0029, 0.0891], ["In", 0.7522, 0.2506, 0.0871], ["Ga", 0.5035, 0.5006, 0.087], ["In", 0.7517, 0.7458, 0.0861], ["As", 0.1165, 0.3799, 0.0437], ["As", 0.3803, 0.123, 0.0434], ["As", 0.1116, 0.8813, 0.0446], ["As", 0.3834, 0.6218, 0.0418], ["As", 0.6293, 0.3855, 0.0417], ["As", 0.8896, 0.1258, 0.0404], ["As", 0.6125, 0.8809, 0.0441], ["As", 0.8801, 0.6069, 0.041], ["Ga", 0.0091, 0.2559, 0.9971], ["In", 0.2341, 0.0114, 0.994], ["Ga", 0.0072, 0.7332, 0.0047], ["In", 0.2232, 0.528, 0.9973], ["Ga", 0.5069, 0.2541, 0.0061], ["In", 0.7237, 0.0286, 0.0003], ["Ga", 0.4685, 0.7806, 0.004], ["In", 0.7879, 0.4583, 0.9867], ["Al", 0.1045, 0.1837, 0.6014], ["O", 0.6583, 0.7732, 0.7098], ["Y", 0.736, 0.4505, 0.6792], ["Y", 0.4933, 0.6718, 0.6867], ["O", 0.9402, 0.9703, 0.9051], ["Al", 0.0088, 0.8602, 0.932], ["Y", 0.1378, 0.5759, 0.5455], ["O", 0.3985, 0.6194, 0.7934], ["Y", 0.7276, 0.2841, 0.5797], ["Al", 0.9933, 0.7489, 0.7785], ["O", 0.6279, 0.1761, 0.7946], ["Al", 0.6546, 0.7364, 0.5372], ["Al", 0.6336, 0.1417, 0.9273], ["O", 0.4918, 0.7628, 0.5418], ["Al", 0.0266, 0.5187, 0.8241], ["O", 0.245, 0.7368, 0.8898], ["O", 0.8427, 0.4618, 0.7396], ["O", 0.3041, 0.3342, 0.7521], ["O", 0.5082, 0.8327, 0.6414], ["O", 0.0244, 0.7161, 0.5666], ["Y", 0.4515, 0.4089, 0.7207], ["O", 0.5452, 0.4069, 0.7805], ["O", 0.6963, 0.003, 0.9362], ["O", 0.583, 0.9272, 0.7774], ["Y", 0.9702, 0.308, 0.5257], ["O", 0.0571, 0.5126, 0.6117], ["Al", 0.6302, 0.9099, 0.7277], ["O", 0.3544, 0.3147, 0.6682], ["Y", 0.4585, 0.1041, 0.7699], ["Al", 0.9993, 0.1677, 0.7662], ["O", 0.7071, 0.8293, 0.5745], ["O", 0.644, 0.5832, 0.5529], ["O", 0.1046, 0.1656, 0.5275], ["O", 0.1532, 0.6752, 0.6725], ["Y", 0.3965, 0.7268, 0.5945], ["O", 0.751, 0.1949, 0.9011], ["O", 0.3406, 0.0431, 0.6461], ["O", 0.2426, 0.2361, 0.5853], ["O", 0.1024, 0.0352, 0.6061], ["O", 0.2613, 0.8353, 0.6241], ["Y", 0.2249, 0.2205, 0.7101], ["Al", 0.1597, 0.8222, 0.8555], ["Y", 0.4518, 0.8281, 0.8165], ["Al", 0.0849, 0.6335, 0.7175], ["O", 0.7848, 0.9917, 0.8517], ["O", 0.0195, 0.0258, 0.7507], ["Y", 0.7808, 0.5224, 0.51], ["O", 0.7357, 0.7376, 0.8778], ["Y", 0.761, 0.6579, 0.7582], ["Y", 0.1087, 0.0849, 0.9046], ["O", 0.0548, 0.8437, 0.8133], ["Al", 0.8476, 0.0817, 0.8889], ["Y", 0.1267, 0.5961, 0.9066], ["Y", 0.9972, 0.7014, 0.6278], ["O", 0.1318, 0.1754, 0.7909], ["Al", 0.2304, 0.8019, 0.6762], ["O", 0.8926, 0.1476, 0.4963], ["O", 0.2168, 0.4605, 0.9382], ["O", 0.0419, 0.4049, 0.7901], ["O", 0.5074, 0.7701, 0.9498], ["Y", 0.4113, 0.2253, 0.6162], ["O", 0.3328, 0.2381, 0.5024], ["O", 0.1745, 0.5567, 0.8326], ["O", 0.4475, 0.4043, 0.465], ["O", 0.0092, 0.2668, 0.723], ["O", 0.5199, 0.0041, 0.5565], ["O", 0.9128, 0.3392, 0.9643], ["Y", 0.732, 0.3295, 0.7745], ["Al", 0.9674, 0.241, 0.6699], ["Al", 0.9148, 0.4665, 0.6147], ["O", 0.7567, 0.9914, 0.7237], ["Y", 0.6922, 0.1227, 0.6792], ["Y", 0.8799, 0.8278, 0.8517], ["O", 0.339, 0.8615, 0.9921], ["O", 0.5357, 0.0069, 0.7016], ["O", 0.865, 0.423, 0.566], ["O", 0.8958, 0.8544, 0.643], ["O", 0.1087, 0.235, 0.6524], ["Al", 0.2067, 0.9738, 0.635], ["O", 0.8472, 0.5895, 0.6379], ["O", 0.1085, 0.6491, 0.9721], ["O", 0.6629, 0.2917, 0.7079], ["O", 0.9589, 0.2067, 0.5869], ["Y", 0.562, 0.2967, 0.8465], ["O", 0.3583, 0.5486, 0.6922], ["O", 0.1393, 0.9231, 0.9437], ["Al", 0.4315, 0.9366, 0.6705], ["O", 0.6187, 0.1696, 0.9788], ["O", 0.7919, 0.7092, 0.5093], ["Y", 0.7566, 0.0017, 0.5068], ["O", 0.887, 0.3916, 0.47], ["O", 0.9305, 0.9583, 0.5413], ["Y", 0.2711, 0.2844, 0.9402], ["Al", 0.5748, 0.4978, 0.59], ["Y", 0.3709, 0.0849, 0.8695], ["O", 0.9879, 0.4884, 0.874], ["O", 0.2766, 0.5821, 0.594], ["O", 0.5092, 0.3608, 0.5697], ["O", 0.3093, 0.0582, 0.9321], ["O", 0.5237, 0.1688, 0.8935], ["O", 0.6354, 0.8589, 0.4979], ["Y", 0.8946, 0.017, 0.603], ["O", 0.9687, 0.7323, 0.7236], ["Y", 0.3322, 0.857, 0.9275], ["O", 0.7027, 0.3203, 0.514], ["Al", 0.9883, 0.4132, 0.741], ["Al", 0.5007, 0.8982, 0.5193], ["O", 0.6061, 0.5442, 0.7118], ["Y", 0.6973, 0.5525, 0.8703], ["O", 0.1211, 0.1837, 0.9657], ["Y", 0.7528, 0.0376, 0.7912], ["O", 0.8611, 0.891, 0.4606], ["Al", 0.0111, 0.0584, 0.5125], ["O", 0.1923, 0.9726, 0.8586], ["O", 0.8595, 0.189, 0.7805], ["O", 0.7533, 0.4754, 0.9256], ["Y", 0.8757, 0.3436, 0.8964], ["Y", 0.7077, 0.7964, 0.6352], ["O", 0.638, 0.6279, 0.8035], ["Al", 0.5179, 0.5356, 0.8068], ["O", 0.8891, 0.1124, 0.6674], ["O", 0.4186, 0.3211, 0.9697], ["O", 0.6698, 0.4178, 0.6198], ["O", 0.6514, 0.5828, 0.4623], ["O", 0.9195, 0.8058, 0.9676], ["O", 0.988, 0.5784, 0.4959], ["O", 0.5274, 0.4841, 0.8568], ["O", 0.9612, 0.1803, 0.8806], ["O", 0.5185, 0.6052, 0.6229], ["O", 0.7445, 0.3866, 0.8396], ["O", 0.2967, 0.077, 0.7378], ["Y", 0.1892, 0.9873, 0.7872], ["O", 0.3753, 0.9924, 0.8088], ["O", 0.2666, 0.7945, 0.8139], ["Y", 0.9838, 0.7856, 0.5083], ["O", 0.4014, 0.2219, 0.8208], ["O", 0.7053, 0.9815, 0.6338], ["O", 0.8456, 0.8196, 0.7829], ["O", 0.2322, 0.2258, 0.8774], ["O", 0.1862, 0.7213, 0.5034], ["O", 0.6064, 0.1089, 0.4748], ["O", 0.1453, 0.6741, 0.7624], ["O", 0.8881, 0.3561, 0.6511], ["O", 0.4113, 0.9221, 0.4767], ["O", 0.0328, 0.7709, 0.8879], ["Al", 0.6251, 0.0338, 0.5922], ["Al", 0.2185, 0.2613, 0.5335], ["Y", 0.6259, 0.8494, 0.9115], ["O", 0.3605, 0.8254, 0.7001], ["Y", 0.5179, 0.2812, 0.5066], ["Y", 0.2247, 0.4956, 0.6486], ["O", 0.1408, 0.3883, 0.5278], ["O", 0.0723, 0.4905, 0.7071], ["O", 0.0714, 0.9626, 0.4792], ["O", 0.472, 0.8944, 0.877], ["Al", 0.2514, 0.6494, 0.8002], ["O", 0.5891, 0.1639, 0.6199], ["Y", 0.2308, 0.3117, 0.8152], ["O", 0.1335, 0.9168, 0.6794], ["O", 0.7432, 0.0942, 0.5661], ["O", 0.9368, 0.6261, 0.803], ["Y", 0.9403, 0.93, 0.704]]}, "structure_after_r2scan": {"lattice_angstrom": [[11.782, 0.0, 0.0], [0.0, 11.782, 0.0], [0.0, 0.0, 33.23]], "sites_fractional": [["Ga", 0.9777, 0.9637, 0.4347], ["In", 0.3017, 0.3044, 0.4453], ["Ga", 0.9801, 0.5061, 0.4469], ["In", 0.2701, 0.7908, 0.4592], ["Ga", 0.503, 0.0171, 0.4432], ["In", 0.7687, 0.2538, 0.4533], ["Ga", 0.5292, 0.5131, 0.4358], ["In", 0.729, 0.7519, 0.4484], ["As", 0.1205, 0.3856, 0.4071], ["As", 0.3837, 0.1386, 0.4001], ["As", 0.1247, 0.8587, 0.3989], ["As", 0.3877, 0.6439, 0.4056], ["As", 0.6312, 0.3637, 0.3984], ["As", 0.8871, 0.1278, 0.4003], ["As", 0.6103, 0.88, 0.3993], ["As", 0.8795, 0.6362, 0.4007], ["Ga", 0.0038, 0.2522, 0.3563], ["In", 0.2494, 0.0014, 0.3562], ["Ga", 0.001, 0.7454, 0.3541], ["In", 0.2553, 0.5107, 0.3584], ["Ga", 0.5054, 0.2513, 0.3542], ["In", 0.7508, 0.0022, 0.3555], ["Ga", 0.4989, 0.7536, 0.3553], ["In", 0.7552, 0.5025, 0.3553], ["As", 0.1151, 0.125, 0.3102], ["As", 0.385, 0.375, 0.3102], ["As", 0.1151, 0.625, 0.3102], ["As", 0.385, 0.875, 0.3102], ["As", 0.6151, 0.125, 0.3102], ["As", 0.885, 0.375, 0.3102], ["As", 0.6151, 0.625, 0.3102], ["As", 0.885, 0.875, 0.3102], ["Ga", 0.0, 0.0, 0.2659], ["In", 0.25, 0.25, 0.2659], ["Ga", 0.0, 0.5, 0.2659], ["In", 0.25, 0.75, 0.2659], ["Ga", 0.5, 0.0, 0.2659], ["In", 0.75, 0.25, 0.2659], ["Ga", 0.5, 0.5, 0.2659], ["In", 0.75, 0.75, 0.2659], ["As", 0.1151, 0.375, 0.2216], ["As", 0.385, 0.125, 0.2216], ["As", 0.1151, 0.875, 0.2216], ["As", 0.385, 0.625, 0.2216], ["As", 0.6151, 0.375, 0.2216], ["As", 0.885, 0.125, 0.2216], ["As", 0.6151, 0.875, 0.2216], ["As", 0.885, 0.625, 0.2216], ["Ga", 0.0, 0.25, 0.1773], ["In", 0.25, 0.0, 0.1773], ["Ga", 0.0, 0.75, 0.1773], ["In", 0.25, 0.5, 0.1773], ["Ga", 0.5, 0.25, 0.1773], ["In", 0.75, 0.0, 0.1773], ["Ga", 0.5, 0.75, 0.1773], ["In", 0.75, 0.5, 0.1773], ["As", 0.1151, 0.125, 0.133], ["As", 0.385, 0.375, 0.133], ["As", 0.1151, 0.625, 0.133], ["As", 0.385, 0.875, 0.133], ["As", 0.6151, 0.125, 0.133], ["As", 0.885, 0.375, 0.133], ["As", 0.6151, 0.625, 0.133], ["As", 0.885, 0.875, 0.133], ["Ga", 0.9957, 0.9986, 0.088], ["In", 0.2483, 0.2509, 0.0877], ["Ga", 0.9983, 0.4976, 0.0884], ["In", 0.2492, 0.7526, 0.086], ["Ga", 0.4934, 0.0028, 0.089], ["In", 0.7505, 0.2527, 0.0873], ["Ga", 0.5009, 0.5041, 0.0871], ["In", 0.7517, 0.7469, 0.0854], ["As", 0.1141, 0.3785, 0.0432], ["As", 0.3717, 0.1161, 0.044], ["As", 0.104, 0.8744, 0.0444], ["As", 0.3833, 0.6223, 0.0402], ["As", 0.6239, 0.3874, 0.0426], ["As", 0.8845, 0.1268, 0.0396], ["As", 0.6092, 0.8828, 0.0426], ["As", 0.8769, 0.603, 0.0414], ["Ga", 0.001, 0.2593, 0.9962], ["In", 0.2171, 0.0071, 0.9938], ["Ga", 0.0128, 0.7168, 0.0034], ["In", 0.2412, 0.5033, 0.9943], ["Ga", 0.4871, 0.2624, 0.0111], ["In", 0.7069, 0.0448, 0.001], ["Ga", 0.4616, 0.7867, 0.0021], ["In", 0.778, 0.4598, 0.9863], ["Al", 0.0843, 0.1751, 0.5978], ["O", 0.6394, 0.7777, 0.7103], ["Y", 0.7249, 0.4512, 0.6772], ["Y", 0.4773, 0.6704, 0.6887], ["O", 0.9078, 0.9511, 0.9043], ["Al", 0.9892, 0.8482, 0.9308], ["Y", 0.1285, 0.5773, 0.5478], ["O", 0.3806, 0.6195, 0.7945], ["Y", 0.7489, 0.2777, 0.5834], ["Al", 0.9771, 0.7325, 0.7789], ["O", 0.5967, 0.1794, 0.7958], ["Al", 0.6506, 0.7387, 0.5376], ["Al", 0.6007, 0.1568, 0.9273], ["O", 0.485, 0.7616, 0.5435], ["Al", 0.0084, 0.5111, 0.8255], ["O", 0.2294, 0.732, 0.8904], ["O", 0.8267, 0.4519, 0.739], ["O", 0.3199, 0.2829, 0.7451], ["O", 0.4799, 0.8317, 0.6439], ["O", 0.0124, 0.7173, 0.5696], ["Y", 0.4483, 0.396, 0.7182], ["O", 0.526, 0.408, 0.7804], ["O", 0.6876, 0.0236, 0.9336], ["O", 0.5638, 0.9189, 0.7794], ["Y", 0.964, 0.3122, 0.5241], ["O", 0.0515, 0.5157, 0.6128], ["Al", 0.6036, 0.912, 0.729], ["O", 0.3386, 0.3209, 0.6621], ["Y", 0.4167, 0.1259, 0.7699], ["Al", 0.9721, 0.1567, 0.7645], ["O", 0.7049, 0.8285, 0.5755], ["O", 0.6417, 0.587, 0.5535], ["O", 0.0944, 0.1633, 0.5327], ["O", 0.141, 0.6607, 0.6747], ["Y", 0.3839, 0.727, 0.5953], ["O", 0.7018, 0.2029, 0.8922], ["O", 0.2972, 0.0353, 0.6542], ["O", 0.2272, 0.2341, 0.5872], ["O", 0.0747, 0.0266, 0.6059], ["O", 0.241, 0.827, 0.6256], ["Y", 0.2266, 0.189, 0.6969], ["Al", 0.14, 0.8153, 0.8561], ["Y", 0.4276, 0.8334, 0.8154], ["Al", 0.07, 0.6166, 0.7183], ["O", 0.7471, 0.9798, 0.8541], ["O", 0.9928, 0.0164, 0.7484], ["Y", 0.7751, 0.5237, 0.5105], ["O", 0.7184, 0.7371, 0.878], ["Y", 0.7368, 0.6507, 0.7558], ["Y", 0.0792, 0.0787, 0.9063], ["O", 0.034, 0.8347, 0.8128], ["Al", 0.803, 0.068, 0.8944], ["Y", 0.1186, 0.5832, 0.907], ["Y", 0.9837, 0.7073, 0.6314], ["O", 0.0965, 0.1625, 0.795], ["Al", 0.2093, 0.7913, 0.6775], ["O", 0.8853, 0.1486, 0.4972], ["O", 0.2147, 0.4444, 0.9345], ["O", 0.0261, 0.3986, 0.7904], ["O", 0.5011, 0.7842, 0.9479], ["Y", 0.4059, 0.2558, 0.6079], ["O", 0.3294, 0.2405, 0.5057], ["O", 0.1568, 0.5506, 0.8338], ["O", 0.4427, 0.4062, 0.4654], ["O", 0.9796, 0.2563, 0.7222], ["O", 0.5021, 0.002, 0.5572], ["O", 0.897, 0.3373, 0.9648], ["Y", 0.7098, 0.3295, 0.7746], ["Al", 0.9449, 0.2369, 0.6684], ["Al", 0.9104, 0.471, 0.6147], ["O", 0.7282, 0.9968, 0.7261], ["Y", 0.662, 0.1228, 0.6791], ["Y", 0.8629, 0.8236, 0.8503], ["O", 0.3273, 0.8603, 0.9913], ["O", 0.5059, 0.0061, 0.7035], ["O", 0.8658, 0.4292, 0.5656], ["O", 0.8646, 0.8482, 0.6478], ["O", 0.0843, 0.2201, 0.6507], ["Al", 0.1729, 0.9599, 0.636], ["O", 0.8383, 0.5868, 0.6393], ["O", 0.1156, 0.6312, 0.9731], ["O", 0.6287, 0.2975, 0.7068], ["O", 0.9376, 0.209, 0.5844], ["Y", 0.5427, 0.2977, 0.8488], ["O", 0.3522, 0.5402, 0.6931], ["O", 0.1152, 0.9193, 0.9438], ["Al", 0.4003, 0.933, 0.674], ["O", 0.5944, 0.1783, 0.9792], ["O", 0.7871, 0.7109, 0.5096], ["Y", 0.748, 0.0024, 0.5073], ["O", 0.8798, 0.3936, 0.4696], ["O", 0.9157, 0.9584, 0.543], ["Y", 0.2703, 0.2671, 0.9395], ["Al", 0.5697, 0.5023, 0.5894], ["Y", 0.3422, 0.0813, 0.8688], ["O", 0.9755, 0.4722, 0.875], ["O", 0.2713, 0.5786, 0.5955], ["O", 0.4858, 0.382, 0.5679], ["O", 0.2907, 0.0547, 0.9334], ["O", 0.4752, 0.1905, 0.9011], ["O", 0.6272, 0.8596, 0.4994], ["Y", 0.8669, 0.0038, 0.6058], ["O", 0.9489, 0.7077, 0.7239], ["Y", 0.3169, 0.8548, 0.9267], ["O", 0.7005, 0.3209, 0.5178], ["Al", 0.9711, 0.4007, 0.7409], ["Al", 0.4912, 0.8959, 0.52], ["O", 0.6049, 0.5509, 0.7125], ["Y", 0.6813, 0.5535, 0.8697], ["O", 0.1112, 0.1818, 0.9657], ["Y", 0.717, 0.0413, 0.794], ["O", 0.8547, 0.8925, 0.4618], ["Al", 0.9991, 0.0581, 0.5156], ["O", 0.1696, 0.9657, 0.8606], ["O", 0.834, 0.1839, 0.7815], ["O", 0.7351, 0.4715, 0.9253], ["Y", 0.85, 0.3383, 0.8959], ["Y", 0.6793, 0.7924, 0.6352], ["O", 0.6218, 0.6249, 0.8038], ["Al", 0.4999, 0.5353, 0.8071], ["O", 0.846, 0.1268, 0.661], ["O", 0.3796, 0.3402, 0.9833], ["O", 0.6589, 0.4117, 0.6178], ["O", 0.6455, 0.5837, 0.4633], ["O", 0.9154, 0.7813, 0.9677], ["O", 0.9833, 0.5778, 0.4971], ["O", 0.5113, 0.4844, 0.8573], ["O", 0.9188, 0.1656, 0.892], ["O", 0.5196, 0.6123, 0.624], ["O", 0.7269, 0.389, 0.8385], ["O", 0.2626, 0.0569, 0.7379], ["Y", 0.1612, 0.9799, 0.7867], ["O", 0.3488, 0.9974, 0.8086], ["O", 0.2443, 0.7907, 0.8141], ["Y", 0.9756, 0.7867, 0.5107], ["O", 0.3732, 0.227, 0.8249], ["O", 0.6735, 0.9784, 0.6348], ["O", 0.8344, 0.8141, 0.777], ["O", 0.198, 0.2152, 0.8774], ["O", 0.1789, 0.7255, 0.5068], ["O", 0.6003, 0.1111, 0.4759], ["O", 0.1242, 0.6619, 0.7641], ["O", 0.8756, 0.3577, 0.6486], ["O", 0.4044, 0.9209, 0.477], ["O", 0.0155, 0.7609, 0.8868], ["Al", 0.6031, 0.0395, 0.5926], ["Al", 0.2105, 0.2603, 0.5351], ["Y", 0.6147, 0.8617, 0.907], ["O", 0.3365, 0.8165, 0.7029], ["Y", 0.5171, 0.2882, 0.5071], ["Y", 0.2158, 0.4888, 0.6493], ["O", 0.1341, 0.3877, 0.5285], ["O", 0.0623, 0.4737, 0.7083], ["O", 0.0628, 0.9644, 0.4823], ["O", 0.4528, 0.9018, 0.876], ["Al", 0.2334, 0.6446, 0.8014], ["O", 0.5665, 0.1679, 0.6193], ["Y", 0.1963, 0.2977, 0.8177], ["O", 0.0968, 0.8911, 0.6775], ["O", 0.7267, 0.0906, 0.5675], ["O", 0.9159, 0.6197, 0.807], ["Y", 0.8973, 0.9008, 0.7129]]}, "definitions": "The barrier for holes is the channel's valence edge less the insulator's, and that for electrons is the insulator's conduction edge less the channel's. By our own rule, the glass's valence edge passes over one filled level for every 20 anions, which in oxides usually puts it 0.2 to 0.7 eV under the highest, and with nitrogen can put it further. Its conduction edge passes over up to as many empty levels that are spread over fewer than ten atoms.", "run_times": ["r²SCAN and HSE06 on the channel's crystal in our DFT code (8 atoms): 279 s on 16 vCPUs (AMD EPYC).", "melt, quench and vibrations of the glass with PET-MAD, 6 runs (105 atoms): 1,989 to 2,184 s each on 4 vCPUs (AMD EPYC).", "r²SCAN relaxation of the glass in our DFT code, 6 runs (105 atoms): 94 to 702 s each on 16 vCPUs (AMD EPYC, Intel Xeon).", "levels of the glass in our DFT code, once with HSE06 and twice with dielectric-dependent PBE0, 6 runs (105 atoms): 182 to 399 s each on 16 vCPUs (AMD EPYC, Intel Xeon).", "melt and quench of the insulator on the channel with PET-MAD, 10 runs (250 atoms): 580 to 1,477 s each on 16 vCPUs (AMD EPYC, Intel Xeon).", "r²SCAN relaxation of the stack in our DFT code, 10 runs (250 atoms): 244 to 751 s each on 16 vCPUs (AMD EPYC, Intel Xeon)."]}